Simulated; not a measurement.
{"formula": "Ca2IrSi2", "space_group": "C2/m", "property": "optical response and colour of a metal", "method": {"name": "r²SCAN", "program": "dft", "known_error": "In our tests on 21 metals, its reflectance near 633 nm missed the measured one by 4 percentage points in the median, but by 19 to 28 in copper, TiN and AuAl₂, and in an earlier test by 38 in VN."}, "notes": ["The spectrum is that of independent particles, without local fields or spin–orbit coupling. The free electrons' damping isn't calculated, but taken as 0.1 eV. The transitions between bands are smeared by 0.1 eV, and their lifetimes, which would smooth peaks and dips, are left out.", "A reflectance is a flat surface's at normal incidence, and the colour is that of its mirror reflection in daylight. They and ε are means over polarisations. The film is free-standing and has that mean ε, and the sunlight is AM1.5G. The sphere is far smaller than the wavelength, and a value for a range is a mean over photon energy.", "The lowest plasmon is taken as the first energy at which ε₁ rises through zero with an ε₂ under 2, or under 5 if that zero is sharp. The strongest peak of energy loss can lie far higher. Over 8 eV ε₁ often grazes zero, so the plasmon can be many eV wide, and another zero could have counted. Its energy hasn't been tested against measurement."], "values": {"unscreened_plasma_energy_of_free_electrons_eV": 2.92, "least_unscreened_plasma_energy_over_polarisations_eV": 1.95, "polarisation_of_plasmon_and_onset": "in the direction in which the crystal conducts best", "lowest_plasmon_eV": 15.7, "interband_onset_eV": null, "reflectance_percent": {"450 nm": 44, "550 nm": 43, "633 nm": 43, "650 nm": 43}, "permittivity_at_633_nm": {"ε1": 6.2, "ε2": 14}, "interband_ε2": {"0.5 eV": 25, "0.75 eV": 21, "1 eV": 15, "1.25 eV": 13, "1.5 eV": 12, "2 eV": 14, "3 eV": 12, "5 eV": 6.8}, "colour_CIELAB": {"L*": 72, "a*": 0, "b*": -1, "C*": 1}, "sunlight_absorbed_by_an_opaque_piece_percent": 55, "daylight_through_a_10_nm_film_percent": 31, "width_of_hyperbolic_range_eV": 0.0, "absorption_of_a_small_sphere_in_water_um2_per_um3": {"400 to 700 nm": 16, "700 to 1350 nm": 6.9}, "mean_interband_ε2_from_800_to_2500_nm": 17}, "structure": {"cell": {"a": 10.921, "b": 4.253, "c": 10.206, "beta": 120.22}, "sites": [["Ca", "4i", 0.0096, 0, 0.1785], ["Ca", "4i", 0.1858, 0, 0.6065], ["Ir", "4i", 0.2747, 0, 0.1255], ["Si", "4i", 0.3447, 0, 0.9385], ["Si", "4i", 0.4986, 0, 0.3777]], "relaxed_in": "r²SCAN", "starting_structure": "a calculated one from the Open Quantum Materials Database"}, "ground_state": {"method": "r²SCAN", "program": "dft", "energy_above_hull_meV_per_atom": 25, "magnetic_order": "none"}, "notes_on_the_results": {"notes": ["The free electrons' plasma energy is 2.92 eV (3.9 along b, 2.5 nearly perpendicular to the bc plane and 2.0 at 7° from c). The plasmon is given for light polarised in the direction in which the crystal conducts best. That polarisation's ε₁ first rises through zero at 1.34 eV, but with an ε₂ of 11 that is too damped to count as a plasmon. The lowest zero that is sharp, or has little loss, is the plasmon at 15.70 eV.", "Up to 8 eV, the mean ε₂ of the transitions between bands has a local peak of 14 at 1.8 eV. For light polarised in the direction in which the crystal conducts best, the ε₂ of the transitions between bands is already over 1 at 0.3 eV, the lowest energy that is looked at, so no onset is given. A clear window, in which it stays under 1 just above the plasmon, is looked for only where the plasmon lies under 5 eV.", "At 633 nm, depending on the polarisation, the reflectance runs from 38 to 46%, a contrast of 8 points.", "The absorption of a small sphere of it in water has no strong, clear peak between 0.5 and 5 eV, but rises to 58 μm² per μm³ by 5 eV. The sphere's plasmon needs ε₁ near −3.5 and a small ε₂.", "From 2.86 eV to 4.87 eV, ε₁ is negative for one polarisation and positive for another, and that is the widest of several such stretches. But to count as hyperbolic it has to be larger in size than ε₂ in both, and no such range is 0.05 eV wide. Within that stretch it comes nearest at 3.32 eV, where ε is −2.7 + 9.8i nearly perpendicular to the ab plane and 3.5 + 8.5i at 9° from a."]}, "run_times": {"this_property": ["r²SCAN single point with independent-particle optics (10 atoms, 300 k-points, 135 bands, k·p interpolation between the k-points): 40 s on 16 vCPUs (AMD EPYC)."]}}